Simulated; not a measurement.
{"series": "Exchange of hydroxide, oxide or water for L, with a charge of 0, to give Ti(IV) with 2 × L, at a net charge of −2", "what_changes": "the ligand L", "about": "These values are gathered from the members' own records, and the series may have further members that aren't given here. A pair of members is compared in the methods that have both. The methods disagree on it if two put it in opposite orders, each by more than any stated margin, and it's otherwise too close to tell if one is within that margin. Signs are counted likewise. A percentage is null where the mean size is within the margin. Agreement between methods doesn't show that they're right.", "quantities": [{"quantity": "log₁₀ K of exchange, with 12 outer waters", "methods_and_checks": ["Single points in def2-TZVPD and SMD water, with any CCSD(T) in a local approximation (DLPNO) and near its basis limit, on B3LYP-D4's structures and vibrations of the lowest forms that a learned potential proposed, at 25 °C. Any CCSD(T) has ωB97M-V's outer waters. All methods share their arrangements, which scatter by about 6 kJ/mol a solute, so small differences between members may be chance. We found too few measured constants of this sort to check it. As a rough guide, this is the check of our binding constants. Against 553 binding constants that were measured, or follow from measured constants, ωB97M-V's values with 12 outer waters were 2.5 powers of ten off on average (50% of their mean size), with a mean error of +1.8.", {"for": ["acetate, as C₂H₄O₂", "fluoride, as HF", "glycinate, as C₂H₅NO₂", "oxalate, as C₂H₂O₄", "phosphate, as H₃PO₄", "silicate, as H₄SiO₄"], "about": "The local approximation can err more for a metal's oxo ions than for other species. On seven such reactions it was within 0.04 eV of canonical CCSD(T) for four, and off by 1.0, 2.2 and 2.3 powers of ten for the rest, the last being for HMnO₄'s pKa with no outer waters, which it puts at −2.0 against the canonical −4.3 (about 50% off)."}], "members": [{"member": "acetate, as C₂H₄O₂", "note": "[TiO(C₂H₃O₂)(OH)₃(H₂O)]²⁻ + C₂H₄O₂ ⇌ [TiO(C₂H₃O₂)₂(OH)₂]²⁻ + 2 H₂O.", "ωB97M-V": 4.5, "PBE0-D3(BJ)": 3.7, "r²SCAN-D4": 2.7, "CCSD(T)": 5.5}, {"member": "catecholate, as C₆H₆O₂", "note": "[TiO(C₆H₄O₂)(OH)₂]²⁻ + C₆H₆O₂ ⇌ [Ti(C₆H₄O₂)₂(OH)₂]²⁻ + H₂O.", "ωB97M-V": 10.8, "PBE0-D3(BJ)": 10.6, "r²SCAN-D4": 11.5}, {"member": "fluoride, as HF", "note": "[TiOF(OH)₃]²⁻ + HF ⇌ [TiOF₂(OH)₂]²⁻ + H₂O.", "ωB97M-V": 8.9, "PBE0-D3(BJ)": 7.6, "r²SCAN-D4": 7.5, "CCSD(T)": 8.4}, {"member": "glycinate, as C₂H₅NO₂", "note": "[TiO(C₂H₄NO₂)(OH)₃(H₂O)]²⁻ + C₂H₅NO₂ ⇌ [TiO(C₂H₄NO₂)₂(OH)₂]²⁻ + 2 H₂O.", "ωB97M-V": 5.4, "PBE0-D3(BJ)": 6.1, "r²SCAN-D4": 4.5, "CCSD(T)": 6.4}, {"member": "malonate, as C₃H₄O₄", "note": "[TiO(C₃H₂O₄)(OH)₂]²⁻ + C₃H₄O₄ ⇌ [Ti(C₃H₂O₄)₂(OH)₂]²⁻ + H₂O.", "ωB97M-V": 10.6, "PBE0-D3(BJ)": 9.7, "r²SCAN-D4": 10.3}, {"member": "oxalate, as C₂H₂O₄", "note": "[TiO(C₂O₄)(OH)₂]²⁻ + C₂H₂O₄ ⇌ [Ti(C₂O₄)₂(OH)₂]²⁻ + H₂O.", "ωB97M-V": 13.5, "PBE0-D3(BJ)": 13.0, "r²SCAN-D4": 12.5}, {"member": "phosphate, as H₃PO₄", "note": "[Ti(PO₄)(OH)₃(H₂O)]²⁻ + H₃PO₄ ⇌ [Ti(HPO₄)₂(OH)₂(H₂O)]²⁻ + H₂O.", "ωB97M-V": 7.0, "PBE0-D3(BJ)": 5.3, "r²SCAN-D4": 4.0, "CCSD(T)": 7.4}, {"member": "silicate, as H₄SiO₄", "note": "[Ti(H₃SiO₄)(OH)₅]²⁻ + H₄SiO₄ ⇌ [TiO(H₃SiO₄)₂(OH)₂]²⁻ + 2 H₂O.", "ωB97M-V": 1.1, "PBE0-D3(BJ)": 1.8, "r²SCAN-D4": -1.1}]}, {"quantity": "log₁₀ K of exchange, with no outer waters", "methods_and_checks": ["Single points in def2-TZVPD and SMD water, with any CCSD(T) in a local approximation (DLPNO) and near its basis limit, on B3LYP-D4's structures and vibrations of the lowest forms that a learned potential proposed, at 25 °C. Each species' form was chosen by ωB97M-V, allowing for outer waters, and so needn't be its lowest without them, or in another method. We found too few measured constants of this sort to check it. As a rough guide, this is the check of our binding constants. Against 553 binding constants that were measured, or follow from measured constants, ωB97M-V's values with no outer waters were 9.3 powers of ten off on average (185% of their mean size), with a mean error of +9.3.", {"for": ["acetate, as C₂H₄O₂", "fluoride, as HF", "glycinate, as C₂H₅NO₂", "oxalate, as C₂H₂O₄", "phosphate, as H₃PO₄", "silicate, as H₄SiO₄"], "about": "The local approximation can err more for a metal's oxo ions than for other species. On seven such reactions it was within 0.04 eV of canonical CCSD(T) for four, and off by 1.0, 2.2 and 2.3 powers of ten for the rest, the last being for HMnO₄'s pKa with no outer waters, which it puts at −2.0 against the canonical −4.3 (about 50% off)."}], "members": [{"member": "acetate, as C₂H₄O₂", "note": "[TiO(C₂H₃O₂)(OH)₃(H₂O)]²⁻ + C₂H₄O₂ ⇌ [TiO(C₂H₃O₂)₂(OH)₂]²⁻ + 2 H₂O.", "ωB97M-V": 8.2, "PBE0-D3(BJ)": 8.0, "r²SCAN-D4": 7.8, "LC-ωPBE-D3(BJ)": 8.7, "CCSD(T)": 9.2}, {"member": "catecholate, as C₆H₆O₂", "note": "[TiO(C₆H₄O₂)(OH)₂]²⁻ + C₆H₆O₂ ⇌ [Ti(C₆H₄O₂)₂(OH)₂]²⁻ + H₂O.", "ωB97M-V": 9.2, "PBE0-D3(BJ)": 9.8, "r²SCAN-D4": 11.7, "LC-ωPBE-D3(BJ)": 8.3}, {"member": "fluoride, as HF", "note": "[TiOF(OH)₃]²⁻ + HF ⇌ [TiOF₂(OH)₂]²⁻ + H₂O.", "PBE0-D3(BJ)": 12.0, "r²SCAN-D4": 12.4, "LC-ωPBE-D3(BJ)": 12.7, "CCSD(T)": 11.5}, {"member": "glycinate, as C₂H₅NO₂", "note": "[TiO(C₂H₄NO₂)(OH)₃(H₂O)]²⁻ + C₂H₅NO₂ ⇌ [TiO(C₂H₄NO₂)₂(OH)₂]²⁻ + 2 H₂O.", "ωB97M-V": 8.6, "PBE0-D3(BJ)": 8.2, "r²SCAN-D4": 6.8, "LC-ωPBE-D3(BJ)": 9.0, "CCSD(T)": 9.6}, {"member": "malonate, as C₃H₄O₄", "note": "[TiO(C₃H₂O₄)(OH)₂]²⁻ + C₃H₄O₄ ⇌ [Ti(C₃H₂O₄)₂(OH)₂]²⁻ + H₂O.", "ωB97M-V": 13.2, "PBE0-D3(BJ)": 13.6, "r²SCAN-D4": 14.8, "LC-ωPBE-D3(BJ)": 12.8}, {"member": "oxalate, as C₂H₂O₄", "note": "[TiO(C₂O₄)(OH)₂]²⁻ + C₂H₂O₄ ⇌ [Ti(C₂O₄)₂(OH)₂]²⁻ + H₂O.", "ωB97M-V": 17.5, "PBE0-D3(BJ)": 17.7, "r²SCAN-D4": 18.8, "LC-ωPBE-D3(BJ)": 17.0}, {"member": "phosphate, as H₃PO₄", "note": "[Ti(PO₄)(OH)₃(H₂O)]²⁻ + H₃PO₄ ⇌ [Ti(HPO₄)₂(OH)₂(H₂O)]²⁻ + H₂O.", "ωB97M-V": 13.3, "PBE0-D3(BJ)": 14.2, "r²SCAN-D4": 13.6, "LC-ωPBE-D3(BJ)": 14.2, "CCSD(T)": 13.6}, {"member": "silicate, as H₄SiO₄", "note": "[Ti(H₃SiO₄)(OH)₅]²⁻ + H₄SiO₄ ⇌ [TiO(H₃SiO₄)₂(OH)₂]²⁻ + 2 H₂O.", "ωB97M-V": 8.6, "PBE0-D3(BJ)": 9.5, "r²SCAN-D4": 7.8, "LC-ωPBE-D3(BJ)": 10.6}]}, {"quantity": "the product's shortest bond from the centre to that ligand, in Å", "methods_and_checks": ["B3LYP-D4 in C-PCM water, with no outer waters. Each species' form was chosen by ωB97M-V, allowing for outer waters, and so needn't be its lowest without them, or in another method."], "members": [{"member": "acetate, as C₂H₄O₂", "note": "In [TiO(C₂H₃O₂)₂(OH)₂]²⁻.", "B3LYP-D4": 2.21}, {"member": "catecholate, as C₆H₆O₂", "note": "In [Ti(C₆H₄O₂)₂(OH)₂]²⁻.", "B3LYP-D4": 1.986}, {"member": "fluoride, as HF", "note": "In [TiOF₂(OH)₂]²⁻.", "B3LYP-D4": 1.924}, {"member": "glycinate, as C₂H₅NO₂", "note": "In [TiO(C₂H₄NO₂)₂(OH)₂]²⁻.", "B3LYP-D4": 2.152}, {"member": "malonate, as C₃H₄O₄", "note": "In [Ti(C₃H₂O₄)₂(OH)₂]²⁻.", "B3LYP-D4": 1.995}, {"member": "oxalate, as C₂H₂O₄", "note": "In [Ti(C₂O₄)₂(OH)₂]²⁻.", "B3LYP-D4": 2.016}, {"member": "phosphate, as H₃PO₄", "note": "In [Ti(HPO₄)₂(OH)₂(H₂O)]²⁻.", "B3LYP-D4": 1.902}, {"member": "silicate, as H₄SiO₄", "note": "In [TiO(H₃SiO₄)₂(OH)₂]²⁻.", "B3LYP-D4": 2.01}]}]}